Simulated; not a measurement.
{"formula": "W2Mo3", "space_group": "I4/mmm", "property": "plasma frequency and Fermi velocity", "method": {"name": "r²SCAN", "program": "The DFT code and BoltzTraP2 26.3.1", "known_error": "In our tests on 28 metals, its plasma frequencies missed the measured ones by 13% in the median and were mostly too high, most of all in the magnets Fe and FeSn, at 1.7 and 2.6 times the measured."}, "notes": ["BoltzTraP2 interpolated the bands from 1624 irreducible k-points. The sums over the Fermi surface are at 300 K, without spin–orbit coupling. The plasma frequency is Drude's, unscreened. All electrons are taken to have one mean free path λ, which isn't calculated. Correlations that make electrons heavier are left out."], "values": {"plasma_frequency_eV": 7.45, "rms_fermi_velocity_1e5_m_per_s": 8.32, "resistivity_times_mean_free_path_1e-16_ohm_m2": 7.94, "lowest_plasma_frequency_eV": 7.44, "highest_plasma_frequency_eV": 7.47, "resistivity_times_mean_free_path_along_best_axis_1e-16_ohm_m2": 7.78, "resistivity_times_mean_free_path_along_worst_axis_1e-16_ohm_m2": 8.03}, "structure": {"cell": {"a": 3.158, "c": 15.782}, "sites": [["W", "4e", 0, 0, 0.3998], ["Mo", "2a", 0, 0, 0], ["Mo", "4e", 0, 0, 0.2]], "relaxed_in": "r²SCAN", "starting_structure": "a calculated one from the Alexandria database"}, "ground_state": {"method": "r²SCAN", "program": "dft", "energy_above_hull_meV_per_atom": 4, "magnetic_order": "none"}, "notes_on_the_results": {"notes": ["The plasma frequency is 7.44 eV in the ab plane and 7.47 along c, with a root mean square of 7.45. On their own k-mesh, these sums have 0.48 states per eV and atom at the Fermi level.", "The resistivity times λ is 8.03 × 10⁻¹⁶ Ω m² in the ab plane and 7.78 along c, with a harmonic mean of 7.94."]}, "run_times": {"this_property": ["r²SCAN single point with band energies, 5 runs (5 atoms, 675 k-points): from 8 s (bands at 108 k-points) to 18 s (bands at 320 k-points) on 4 vCPUs (AMD EPYC), summing to 67 s.", "r²SCAN single point with band energies, 2 runs (5 atoms, 675 k-points): 10 s (bands at 641 k-points) and 12 s (bands at 1,624 k-points) on 16 vCPUs (AMD EPYC).", "BoltzTraP2, band interpolation and Boltzmann transport, 4 runs (5 atoms, 7 bands): from 18 s (244 irreducible k-points) to 27 s (1,624 irreducible k-points) on 4 vCPUs, summing to 84 s.", "Together these used 16 vCPU-minutes."]}}